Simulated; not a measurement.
{"material": "R3m NiS(02-21) on Pm-3m LaPb₃(110)", "family": "joints between two conductors", "design": {"substrate": "LaPb3", "film": "NiS", "fit": 1}, "method": "One abrupt interface between two stoichiometric slabs in vacuum, at 0 K, with the film strained to the substrate. Indices are on the axes of each space group's standard setting. Each crystal was relaxed beforehand in r²SCAN+rVV10 in VASP. The learned potential PET-MAD ranked its faces and endings, and with D3 chose the arrangement, and but for magnetic metals and some other magnets set the film's thinning and inner displacements and each slab's far face, which DFT holds as they are. r²SCAN+rVV10 in our DFT code (PAW, 480 eV, dipole correction) relaxed up to 6 Å on each side of the interface, and the same atoms of each slab alone, for up to three pairs of endings. The values are those of the pair with the highest work of separation less the cost of its two cuts, which is the potential's less what the bare slabs gain in DFT.", "check_against_measurements": {"summary": "The works were compared with published values for 30 pairs. The 6 pairs of solid elements, whose values rest on estimated surface energies, were 0.27 J/m² off (root mean square), but the 24 of a metal on a carbide, nitride or boride, mostly measured as liquid drops and then raised by 28% (the median by which the solid metals' calculated surface energies exceed their liquids' measured surface tensions), were 1.3 J/m² too high on average, and their differences hardly beat predicting none (1.15 against 1.26 J/m²). The work functions of 41 faces, nearly all of elements, were 0.31 eV off, and 0.11 eV too low on average. Works between other compounds, and the distance, are unchecked. About a fifth of the library was added after this comparison: most of its magnets, ordered alloys and semimetals, every crystal of over 24 atoms, and those with Pr, Nd or a noble gas.", "properties": {"work of separation": {"bar": "missed, with an error in a change of 1.18 J/m², against a bar of 0.45 and 1.44 for predicting no change", "least_change_taken_as_resolved": "1.45 J/m²"}, "contact potential": {"bar": "missed, with an error in a change of 0.41 eV, against a bar of 0.30 and 0.82 for predicting no change", "least_change_taken_as_resolved": "0.45 eV"}}}, "warnings": ["Nothing tests how far the two crystals would react in time, or whether this interface could be grown. Other faces, endings or oxygen contents can give very different values."], "caution": "Some of these results are doubtful; see the notes after them.", "substrate": {"formula": "LaPb3", "space_group": "Pm-3m", "lattice_lengths_A": [4.921, 4.921, 4.921], "face": "(110)", "cells_in_the_ending": 1, "outer_planes_before_relaxing": "LaPb, Pb₂ at 1.7 Å", "on_the_relaxed_bare_face": "each element's outermost atom lies at a depth of 0.0 Å for Pb and 0.5 Å for La", "bare_work_function_eV": 3.31}, "film": {"formula": "NiS", "space_group": "R3m", "lattice_lengths_A": [9.471, 9.471, 3.118], "face": "(02-21)", "cells_in_the_ending": 1, "outer_planes_before_relaxing": "Ni, S₂ at 0.9 Å, Ni₂ at 1.2 Å, S at 1.7 Å", "on_the_relaxed_bare_face": "each element's outermost atom lies at a depth of 0.0 Å for S and 0.6 Å for Ni", "note": "The lattice lengths are the unstrained crystal's, and the bare levels the strained film's.", "bare_work_function_eV": 5.41}, "fit": "2 cells of NiS(02-21) on 2 of LaPb₃(110), with [01-1-4] along [1-10], in 68.5 Å² and 92 atoms; the film is strained by +3.9% and +1.3% in the plane and −1.9% along its normal", "values": {"work_of_separation_J_per_m2": 1.87, "shortest_distance_across_A": 2.75, "contact_potential_eV": 2.09}, "standard_errors": {}, "definitions": {"work_of_separation_J_per_m2": "The energy to part the interface into two relaxed slabs, with the film still strained.", "shortest_distance_across_A": "The shortest distance between an atom of the substrate and one of the film.", "contact_potential_eV": "The film's work function less the substrate's, on the bare faces that join."}, "search": ["the learned potential PET-MAD, with D3's dispersion, relaxed 32 placings of 3 pairs of endings, and has a work of separation of 1.91 J/m² for this one", "LaPb₃ ends, before relaxing and in one cell of its face, in LaPb, Pb₂ at 1.7 Å", "NiS ends, before relaxing and in one cell of its face, in Ni, S₂ at 0.9 Å, Ni₂ at 1.2 Å, S at 1.7 Å"], "other_endings": ["in the same DFT with LaPb₃ ending in Pb, LaPb at 1.7 Å (the cut goes through a plane of Pb₂, and leaves it partly filled, with Pb), which ranks 0.36 J/m² behind: contact potential +1.48 eV and work of separation 1.51 J/m², with a bare work function of 3.92 eV for LaPb₃ and Ni–Pb nearest across (its joined cell's furthest atom, of Pb, moved 1.85 Å; less sure, for a rearranged joined cell and a rearranged bare slab)", "in the same DFT with LaPb₃ ending in Pb₂, LaPb at 1.7 Å, which ranks 0.65 J/m² behind: contact potential +1.39 eV and work of separation 1.23 J/m², with a bare work function of 4.02 eV for LaPb₃ and Ni–Pb nearest across (its joined cell's furthest atom, of S, moved 1.17 Å; less sure, for a rearranged bare slab)"], "bonding": "shortest distance across 2.75 Å (Ni–Pb, the film's atom first); contacts within 1.17 times their covalent radii and 0.7 Å of both atoms' shortest: Ni–Pb 2.9 per nm² at 2.75 Å, S–La 8.8 per nm² at 2.80–2.84 Å, S–Pb 2.9 per nm² at 2.87 Å, Ni–La 5.8 per nm² at 3.21–3.45 Å", "structure": {"cell_A": [[0.0, 6.959, 0.0], [-9.842, 0.0, 0.0], [0.0, 0.0, 38.4]], "symbols": "Pb Pb La Pb Pb Pb La Pb Pb Pb La Pb Pb Pb La Pb Pb Pb La Pb Pb Pb La Pb Pb Pb La Pb Pb Pb La Pb S Ni Ni S S Ni S Ni Ni S S Ni S Ni Ni S S Ni S Ni Ni S S Ni S Ni Ni S S Ni S Ni Ni S S Ni S Ni Ni S S Ni S Ni Ni S S Ni S Ni Ni S S Ni S Ni Ni S S Ni", "substrate_atoms": 32, "positions_from_the_learned_potential_A": [[-2.46, 1.65, 6.87], [-2.46, 5.31, 6.88], [-4.92, 3.49, 8.64], [-4.92, 0.0, 8.3], [-2.46, 5.24, 10.26], [-2.46, 1.73, 10.26], [-4.92, 0.0, 12.01], [-4.92, 3.48, 12.01], [-2.46, 1.74, 13.75], [-2.46, 5.22, 13.75], [-4.99, 3.47, 15.43], [-4.88, 6.96, 15.46], [-2.46, 5.1, 17.04], [-2.46, 1.82, 17.1], [-4.71, 0.03, 19.0], [-5.31, 3.5, 19.0], [-7.38, 1.65, 6.87], [-7.38, 5.31, 6.88], [-0.0, 3.49, 8.64], [-0.0, 0.0, 8.3], [-7.38, 5.24, 10.26], [-7.38, 1.73, 10.26], [0.0, 0.0, 12.01], [0.0, 3.48, 12.01], [-7.38, 1.74, 13.75], [-7.38, 5.22, 13.75], [-9.77, 3.47, 15.44], [-0.04, 6.96, 15.46], [-7.38, 5.35, 17.23], [-7.38, 1.68, 17.25], [-0.21, 0.04, 19.0], [-9.44, 3.51, 19.01], [-7.37, 3.21, 31.53], [-6.08, 1.62, 30.91], [-8.66, 1.62, 30.91], [-4.15, 2.74, 31.0], [-0.75, 2.74, 31.0], [-7.37, 4.92, 30.14], [-7.37, 1.42, 29.15], [-1.14, 3.14, 28.83], [-3.77, 3.14, 28.83], [-8.99, 4.33, 28.51], [-5.76, 4.33, 28.51], [-7.37, 3.03, 27.6], [-7.37, 6.56, 26.86], [-6.09, 4.79, 26.35], [-8.65, 4.78, 26.35], [-9.01, 2.46, 26.07], [-5.74, 2.47, 26.07], [-7.37, 1.18, 25.28], [-7.37, 4.69, 24.4], [-6.08, 2.9, 23.89], [-8.66, 2.9, 23.89], [-4.05, 4.09, 23.57], [-0.85, 4.1, 23.57], [-7.37, 6.34, 22.86], [-7.37, 2.86, 21.87], [-1.11, 5.09, 21.7], [-3.79, 5.09, 21.71], [-8.94, 5.86, 21.28], [-5.8, 5.85, 21.29], [-7.37, 4.56, 20.45], [-2.45, 6.69, 31.53], [-1.16, 5.1, 30.91], [-3.74, 5.1, 30.91], [-9.08, 6.22, 31.0], [-5.67, 6.22, 31.0], [-2.45, 1.44, 30.14], [-2.45, 4.9, 29.15], [-6.06, 6.62, 28.83], [-8.69, 6.62, 28.83], [-4.07, 0.85, 28.51], [-0.84, 0.85, 28.51], [-2.45, 6.51, 27.6], [-2.45, 3.09, 26.86], [-1.17, 1.31, 26.35], [-3.73, 1.3, 26.35], [-4.09, 5.94, 26.07], [-0.81, 5.95, 26.07], [-2.45, 4.66, 25.2], [-2.45, 1.16, 24.02], [-1.08, 6.43, 23.98], [-3.83, 6.43, 23.98], [-8.98, 0.61, 23.78], [-5.76, 0.61, 23.78], [-2.45, 2.96, 22.46], [-2.45, 5.82, 20.22], [-6.03, 1.16, 21.69], [-8.72, 1.16, 21.7], [-4.06, 1.91, 21.04], [-0.85, 1.91, 21.05], [-2.45, 0.47, 21.88]], "relaxed_positions_A": [[-2.46, 1.65, 6.87], [-2.46, 5.31, 6.88], [-4.92, 3.49, 8.64], [-4.92, 0.0, 8.3], [-2.46, 5.24, 10.26], [-2.46, 1.73, 10.26], [-4.92, 0.0, 12.01], [-4.92, 3.48, 12.01], [-2.46, 1.74, 13.75], [-2.46, 5.22, 13.75], [-4.93, 3.47, 15.45], [-4.91, 6.97, 15.47], [-2.46, 5.17, 17.06], [-2.46, 1.83, 17.16], [-4.67, 0.02, 19.02], [-5.28, 3.49, 19.04], [-7.38, 1.65, 6.87], [-7.38, 5.31, 6.88], [-0.0, 3.49, 8.64], [-0.0, 0.0, 8.3], [-7.38, 5.24, 10.26], [-7.38, 1.73, 10.26], [0.0, 0.0, 12.01], [0.0, 3.48, 12.01], [-7.38, 1.74, 13.75], [-7.38, 5.22, 13.75], [-9.83, 3.47, 15.45], [-0.01, 6.97, 15.47], [-7.38, 5.3, 17.3], [-7.38, 1.71, 17.34], [-0.25, 0.02, 19.02], [-9.48, 3.49, 19.04], [-7.37, 3.25, 31.59], [-6.08, 1.66, 30.96], [-8.66, 1.66, 30.96], [-4.16, 2.79, 31.06], [-0.75, 2.79, 31.06], [-7.37, 4.96, 30.19], [-7.38, 1.47, 29.21], [-1.14, 3.18, 28.88], [-3.77, 3.18, 28.88], [-8.99, 4.37, 28.56], [-5.76, 4.37, 28.57], [-7.37, 3.07, 27.66], [-7.38, 6.61, 26.91], [-6.1, 4.83, 26.41], [-8.65, 4.83, 26.41], [-9.01, 2.5, 26.13], [-5.74, 2.51, 26.13], [-7.37, 1.21, 25.34], [-7.38, 4.69, 24.42], [-6.1, 2.91, 23.93], [-8.65, 2.91, 23.93], [-4.06, 4.09, 23.63], [-0.85, 4.09, 23.63], [-7.38, 6.3, 22.87], [-7.38, 2.83, 21.9], [-1.11, 5.04, 21.74], [-3.8, 5.04, 21.74], [-8.95, 5.82, 21.3], [-5.8, 5.82, 21.3], [-7.38, 4.5, 20.5], [-2.45, 6.73, 31.59], [-1.16, 5.14, 30.96], [-3.74, 5.14, 30.96], [-9.08, 6.27, 31.06], [-5.67, 6.27, 31.06], [-2.45, 1.48, 30.19], [-2.46, 4.94, 29.21], [-6.06, 6.66, 28.88], [-8.69, 6.66, 28.88], [-4.07, 0.89, 28.56], [-0.84, 0.89, 28.57], [-2.45, 6.55, 27.66], [-2.45, 3.13, 26.91], [-1.17, 1.35, 26.41], [-3.73, 1.35, 26.41], [-4.09, 5.98, 26.13], [-0.82, 5.99, 26.13], [-2.45, 4.69, 25.23], [-2.45, 1.16, 24.06], [-1.07, 6.41, 24.02], [-3.84, 6.41, 24.02], [-8.96, 0.58, 23.83], [-5.79, 0.58, 23.83], [-2.45, 2.92, 22.56], [-2.46, 5.79, 20.28], [-6.06, 1.09, 21.71], [-8.69, 1.09, 21.71], [-4.08, 1.88, 21.08], [-0.83, 1.88, 21.08], [-2.46, 0.45, 21.89]], "largest_force_eV_per_A": 0.051}, "notes_on_the_results": {"warnings": ["The joined cell has rearranged, moving an atom of S in NiS by 1.8 Å, and another search could end elsewhere.", "Alone, the slab of NiS has rearranged, moving an atom of Ni by 1.5 Å. Its bare levels are that slab's, and the work is measured against it."]}, "run_times": ["structure search with the learned potential PET-MAD and D3 (92 atoms): 266 s on 16 vCPUs (AMD EPYC).", "r²SCAN+rVV10 relaxation of a slab in our DFT code, 7 runs (32 to 92 atoms): 20 to 280 s each on 16 vCPUs (Intel Xeon).", "r²SCAN+rVV10 single point of a slab in our DFT code, 7 runs (32 to 92 atoms): 43 to 543 s each on 16 vCPUs (Intel Xeon)."]}